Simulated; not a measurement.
{"material": "amorphous SiO₂/largely crystalline HfO₂ with an oxide layer of 75% Al and 25% Ti", "family": "dipole layers between amorphous silica and largely crystalline hafnia", "design": {"dopant": "Al", "codopant": "Ti", "share": 25}, "added_cations_1e14_per_cm2": {"Al": 5.44, "Ti": 1.81}, "method": "Learned potentials made this structure. NEP89 quenched the two films, and PET-MAD relaxed them, and then, with every mass set to 25 u, melted the middle of the stack at 5000 K, held it at 3200 K for 4.5 ps, cooled it to 1400 K in 9 ps and then to 100 K, and relaxed it. r²SCAN at 500 eV (PAW, Γ point, dipole correction) then relaxed it for up to 12 steps, towards 0.12 eV/Å. Atoms tagged 0 stayed where the potentials put them, and those tagged 2 moved as one body. The undoped stacks' and crystalline oxides' values were calculated beforehand in the DFT code, with the same PAW files. A threshold shift is the vacuum step of a blank, which is the same stack with a layer of HfO₂, less this stack's.", "check_against_measurements": "This method missed its check: for six elements, differences between mean shifts were 0.32 V off, where 0.25 was allowed and predicting no change gives 0.44. That supports a large change's direction, and not its size. The other quantities are unchecked. Measured with Al alone, in other stacks: +40 mV for each 10¹⁴/cm² (Suarez-Segovia et al., IEEE Electron Device Letters), and +0.12 V for 0.56 nm of its oxide (Zheng et al., IEEE Transactions on Electron Devices, 2022). Measured with Ti alone, in other stacks: about +0.25 V for 1 nm of its oxide (Maeng et al., Applied Physics Letters 96, 082905, 2010).", "limits": "There is no silicon channel, gate metal or fixed charge, and the layer was put at the interface by hand. The potentials have no explicit long-range electrostatics. PET-MAD's energies favour large dipoles more than r²SCAN's do, so it probably exaggerates differences between layers. The slab's free faces can set its gap. The melt's height is fixed by an assumed volume for each oxide, which the added thickness mostly repeats.", "note": "This is one small glass. Its step scatters from glass to glass by 0.6 to 1.2 V, depending on the layer, so only the mean of many is a prediction. A state's shares are as the DFT code divides it among the atoms, and another division would give other shares.", "zero_of_the_shifts": "The blank only adds HfO₂ to HfO₂, which should shift nothing, yet its vacuum step lies 0.26 ± 0.05 V from that of the stack with no layer, for an unknown cause. So the zero of these shifts is unsure by about that much, and those from the blank were mostly more negative than the measured ones.", "threshold_shift_of_all_cells_V": {"mean": 0.167, "standard_error": 0.069, "cells": 128, "mean_from_the_stack_with_no_layer": 0.431}, "r2SCAN": {"vacuum_step_hafnia_less_silica_eV": -1.924, "slab_gap_eV": 4.002, "highest_filled_state_shares": {"Si": 0.0, "O": 0.94, "Hf": 0.06, "Al": 0.0, "Ti": 0.0}, "lowest_empty_state_shares": {"Si": 0.0, "O": 0.21, "Hf": 0.02, "Al": 0.01, "Ti": 0.76}, "threshold_shift_V": 0.528, "largest_force_left_eV_per_angstrom": 0.094, "dopants": {"Al": {"effective_coordination_number": 3.99, "oxygen_bond_angstrom": 1.778, "share_of_its_oxygens_on_Si": 0.22, "share_of_its_oxygens_on_Hf": 0.61}, "Ti": {"effective_coordination_number": 3.86, "oxygen_bond_angstrom": 1.814, "share_of_its_oxygens_on_Si": 0.14, "share_of_its_oxygens_on_Hf": 0.43}}, "Si_O_Si_bridges": 45, "oxygens_on_one_Si": 6, "O_O_bonds": 0}, "structure_from_the_learned_potentials": {"cell_angstrom": [10.5, 10.5, 28.0], "elements": "Si O O Si O O O O O O O O O O Si O O O O Si O Si O Si O O O Si O O Si O Si Si O O O O O Si O O Si Si Si Si Si O O O O O O Si Si O O O Si Si Si Si O O O O O O Si Si O O O O Hf O O Hf Hf O O Hf O O O O O Hf Hf O O Hf Hf O O Hf O O O O O Hf O O O Hf Hf Hf O O Hf O O O Hf O O O O O O O O Hf O Hf Hf Hf Hf O O O O O O O O Hf Hf Hf Hf O O O O Al Al O O Al O O O O O O Al Ti Al O O Ti Al O O", "tags": "100111110011010010000000101011011001100100010100000110010011110011111001221221222221111112221121211121212221121212221122112211212111221212221111111111111111111111111", "positions_angstrom": [[6.13, 5.723, 9.424], [6.033, 1.217, 6.041], [3.886, 8.082, 8.357], [3.492, 1.041, 11.047], [0.844, 1.161, 11.752], [10.42, 6.209, 12.182], [10.18, 0.182, 9.671], [6.681, 4.331, 9.955], [4.447, 2.524, 7.767], [1.002, 2.716, 5.004], [9.59, 2.396, 13.171], [7.545, 2.067, 10.808], [8.086, 0.843, 7.726], [1.734, 7.911, 9.621], [3.244, 1.565, 8.297], [6.092, 9.52, 7.573], [0.932, 3.805, 11.939], [9.304, 9.105, 7.776], [6.905, 5.936, 5.769], [1.547, 9.244, 5.608], [5.449, 5.414, 8.02], [9.769, 4.477, 8.236], [0.288, 3.91, 7.136], [2.596, 6.413, 5.731], [6.663, 0.276, 12.36], [10.462, 9.365, 5.328], [7.802, 9.908, 9.936], [6.982, 0.121, 6.743], [2.692, 7.921, 14.888], [7.125, 7.04, 9.299], [2.14, 1.703, 5.619], [8.879, 4.291, 11.35], [6.238, 7.812, 10.463], [4.805, 9.402, 8.544], [7.857, 9.764, 5.675], [8.873, 3.292, 8.894], [3.044, 9.997, 10.809], [8.753, 5.523, 7.546], [1.642, 5.239, 5.133], [0.63, 2.413, 12.732], [5.622, 3.816, 5.868], [9.032, 7.354, 5.712], [8.516, 5.862, 5.982], [6.21, 1.687, 11.67], [4.952, 2.414, 6.217], [10.491, 10.386, 11.257], [9.152, 8.893, 6.14], [4.192, 6.049, 5.711], [2.104, 0.169, 5.067], [2.278, 7.878, 5.026], [9.487, 4.816, 5.121], [2.761, 1.865, 9.814], [3.091, 7.648, 11.995], [5.515, 5.344, 6.384], [2.284, 7.912, 8.108], [5.384, 9.107, 10.028], [2.138, 6.531, 7.286], [2.01, 1.713, 7.255], [8.861, 10.309, 8.779], [2.245, 8.596, 11.024], [10.393, 4.896, 11.218], [8.008, 3.483, 10.248], [3.814, 0.082, 8.135], [1.738, 9.137, 7.211], [0.078, 5.08, 9.585], [9.148, 10.151, 12.118], [5.29, 6.463, 10.656], [0.827, 9.065, 11.659], [7.682, 9.798, 11.571], [0.465, 4.179, 5.546], [3.65, 2.209, 5.269], [7.125, 8.269, 11.732], [7.256, 10.122, 22.93], [2.008, 3.111, 22.947], [7.358, 8.364, 18.787], [2.008, 10.116, 22.935], [4.451, 6.608, 22.996], [2.434, 8.133, 18.915], [5.88, 3.111, 21.456], [9.695, 3.115, 22.993], [7.255, 3.118, 22.923], [0.635, 10.116, 21.463], [9.697, 6.618, 22.987], [0.781, 4.877, 17.403], [5.54, 8.385, 14.213], [6.928, 6.597, 15.787], [3.345, 6.426, 18.722], [5.015, 2.937, 17.43], [7.322, 4.956, 18.881], [2.008, 6.618, 22.946], [4.451, 3.106, 22.991], [0.637, 3.117, 21.472], [2.115, 4.948, 18.91], [8.485, 8.013, 14.028], [10.02, 4.866, 21.178], [4.892, 10.269, 16.933], [2.044, 8.364, 20.983], [8.683, 9.946, 19.228], [6.323, 1.402, 17.187], [9.774, 2.705, 15.659], [7.292, 8.365, 20.978], [10.081, 6.607, 17.579], [10.019, 8.367, 21.172], [0.788, 6.643, 19.332], [2.047, 4.868, 20.99], [8.55, 8.366, 22.56], [3.3, 1.358, 22.568], [7.513, 1.246, 18.873], [1.135, 10.216, 19.2], [7.294, 4.874, 20.974], [2.218, 1.566, 18.84], [4.451, 10.108, 22.994], [8.634, 6.578, 18.98], [9.697, 10.116, 22.986], [8.547, 1.366, 22.557], [7.291, 1.367, 20.972], [9.18, 1.217, 17.601], [6.184, 6.668, 19.332], [10.019, 1.369, 21.173], [4.764, 1.359, 21.172], [3.748, 9.054, 17.907], [7.073, 3.593, 14.838], [4.769, 4.862, 21.181], [3.3, 8.358, 22.569], [6.003, 3.07, 19.299], [4.034, 7.217, 13.685], [8.547, 4.866, 22.56], [10.118, 9.962, 17.79], [5.882, 10.112, 21.461], [0.849, 3.099, 19.353], [3.971, 1.162, 18.096], [8.761, 4.905, 17.115], [2.044, 1.371, 20.984], [4.768, 8.36, 21.178], [6.213, 4.539, 17.177], [7.257, 6.617, 22.94], [6.166, 10.094, 19.296], [0.638, 6.617, 21.469], [5.886, 6.612, 21.466], [3.303, 4.859, 22.574], [9.994, 3.192, 17.665], [6.552, 9.053, 16.846], [0.425, 10.124, 15.68], [0.139, 7.069, 15.336], [3.414, 1.474, 12.587], [0.52, 1.409, 15.521], [1.237, 8.472, 15.598], [4.753, 5.397, 13.891], [8.99, 8.361, 17.266], [7.447, 4.977, 15.891], [8.904, 5.133, 14.435], [3.83, 0.278, 15.356], [1.079, 8.242, 17.383], [5.047, 1.298, 10.617], [4.351, 2.898, 15.213], [3.288, 3.45, 18.39], [5.422, 3.792, 14.065], [9.651, 6.669, 13.836], [8.78, 3.348, 14.336], [1.522, 2.047, 14.17], [8.517, 3.185, 19.023], [7.024, 8.202, 15.186], [3.41, 1.618, 14.326], [5.807, 2.846, 12.671], [1.173, 1.749, 17.142]]}, "structure_after_r2SCAN": {"cell_angstrom": [10.5, 10.5, 28.0], "elements": "Si O O Si O O O O O O O O O O Si O O O O Si O Si O Si O O O Si O O Si O Si Si O O O O O Si O O Si Si Si Si Si O O O O O O Si Si O O O Si Si Si Si O O O O O O Si Si O O O O Hf O O Hf Hf O O Hf O O O O O Hf Hf O O Hf Hf O O Hf O O O O O Hf O O O Hf Hf Hf O O Hf O O O Hf O O O O O O O O Hf O Hf Hf Hf Hf O O O O O O O O Hf Hf Hf Hf O O O O Al Al O O Al O O O O O O Al Ti Al O O Ti Al O O", "tags": "100111110011010010000000101011011001100100010100000110010011110011111001221221222221111112221121211121212221121212221122112211212111221212221111111111111111111111111", "positions_angstrom": [[6.096, 5.712, 9.432], [6.033, 1.217, 6.041], [3.886, 8.082, 8.357], [3.427, 1.047, 11.017], [0.71, 1.269, 11.695], [10.21, 6.347, 12.105], [10.154, 0.2, 9.646], [6.604, 4.291, 9.921], [4.447, 2.524, 7.767], [1.002, 2.716, 5.004], [9.38, 2.48, 13.058], [7.498, 2.064, 10.774], [8.086, 0.843, 7.726], [1.681, 7.93, 9.601], [3.244, 1.565, 8.297], [6.092, 9.52, 7.573], [0.786, 3.933, 11.941], [9.304, 9.105, 7.776], [6.905, 5.936, 5.769], [1.547, 9.244, 5.608], [5.449, 5.414, 8.02], [9.769, 4.477, 8.236], [0.288, 3.91, 7.136], [2.596, 6.413, 5.731], [6.613, 0.284, 12.333], [10.462, 9.365, 5.328], [7.78, 9.908, 9.92], [6.982, 0.121, 6.743], [2.4, 7.97, 14.843], [7.114, 7.012, 9.322], [2.14, 1.703, 5.619], [8.764, 4.366, 11.294], [6.208, 7.796, 10.462], [4.805, 9.402, 8.544], [7.857, 9.764, 5.675], [8.87, 3.29, 8.89], [3.002, 9.998, 10.789], [8.753, 5.523, 7.546], [1.642, 5.239, 5.133], [0.432, 2.517, 12.656], [5.622, 3.816, 5.868], [9.032, 7.354, 5.712], [8.516, 5.862, 5.982], [6.154, 1.682, 11.618], [4.952, 2.414, 6.217], [10.428, 10.441, 11.234], [9.152, 8.893, 6.14], [4.192, 6.049, 5.711], [2.104, 0.169, 5.067], [2.278, 7.878, 5.026], [9.487, 4.816, 5.121], [2.715, 1.877, 9.793], [2.964, 7.628, 11.958], [5.515, 5.344, 6.384], [2.284, 7.912, 8.108], [5.372, 9.101, 10.031], [2.138, 6.531, 7.286], [2.01, 1.713, 7.255], [8.844, 10.304, 8.766], [2.166, 8.624, 10.997], [10.264, 5.008, 11.184], [7.951, 3.482, 10.205], [3.814, 0.082, 8.135], [1.738, 9.137, 7.211], [0.034, 5.135, 9.568], [9.096, 10.182, 12.108], [5.25, 6.457, 10.652], [0.778, 9.138, 11.658], [7.639, 9.804, 11.549], [0.465, 4.179, 5.546], [3.65, 2.209, 5.269], [7.112, 8.264, 11.712], [6.807, 10.27, 22.748], [1.559, 3.259, 22.765], [6.954, 8.488, 18.606], [1.559, 10.264, 22.753], [4.003, 6.756, 22.814], [1.986, 8.265, 18.757], [5.432, 3.259, 21.274], [9.246, 3.263, 22.811], [6.806, 3.266, 22.741], [0.186, 10.264, 21.281], [9.248, 6.766, 22.805], [0.372, 5.011, 17.217], [5.274, 8.466, 14.072], [6.641, 6.74, 15.688], [2.904, 6.57, 18.533], [4.605, 3.079, 17.265], [6.89, 5.094, 18.688], [1.559, 6.766, 22.764], [4.003, 3.254, 22.809], [0.188, 3.266, 21.29], [1.691, 5.086, 18.723], [8.231, 8.202, 13.995], [9.572, 5.014, 20.996], [4.521, 10.391, 16.884], [1.595, 8.512, 20.801], [8.27, 10.083, 19.032], [5.925, 1.54, 17.039], [9.492, 2.848, 15.496], [6.843, 8.514, 20.796], [9.67, 6.736, 17.386], [9.57, 8.515, 20.99], [0.34, 6.772, 19.152], [1.598, 5.016, 20.808], [8.101, 8.514, 22.378], [2.851, 1.507, 22.386], [7.115, 1.384, 18.694], [0.69, 10.355, 19.046], [6.845, 5.022, 20.792], [1.813, 1.701, 18.681], [4.002, 10.256, 22.812], [8.208, 6.72, 18.777], [9.248, 10.264, 22.804], [8.098, 1.514, 22.375], [6.842, 1.515, 20.79], [8.748, 1.354, 17.398], [5.758, 6.807, 19.149], [9.571, 1.517, 20.991], [4.315, 1.507, 20.99], [3.316, 9.234, 17.85], [6.816, 3.649, 14.724], [4.32, 5.01, 20.999], [2.851, 8.506, 22.387], [5.569, 3.253, 19.126], [3.784, 7.232, 13.69], [8.098, 5.014, 22.378], [9.715, 10.11, 17.599], [5.433, 10.26, 21.279], [0.426, 3.237, 19.176], [3.584, 1.329, 17.978], [8.366, 5.018, 16.953], [1.595, 1.519, 20.802], [4.319, 8.508, 20.996], [5.812, 4.672, 16.972], [6.808, 6.765, 22.758], [5.734, 10.242, 19.114], [0.189, 6.765, 21.287], [5.438, 6.76, 21.284], [2.854, 5.007, 22.392], [9.589, 3.321, 17.499], [6.154, 9.171, 16.732], [0.077, 10.236, 15.485], [-0.171, 7.158, 15.201], [3.277, 1.528, 12.53], [0.189, 1.515, 15.358], [0.913, 8.589, 15.444], [4.549, 5.419, 13.842], [8.588, 8.505, 17.056], [7.079, 5.092, 15.71], [8.559, 5.271, 14.257], [3.472, 0.34, 15.288], [0.665, 8.391, 17.217], [4.988, 1.259, 10.591], [4.078, 2.95, 15.081], [2.846, 3.592, 18.172], [5.184, 3.797, 13.93], [9.336, 6.812, 13.708], [8.51, 3.474, 14.165], [1.293, 2.148, 14.092], [8.099, 3.316, 18.85], [6.735, 8.348, 15.092], [3.124, 1.667, 14.243], [5.7, 2.866, 12.567], [0.761, 1.809, 17.009]]}, "run_times": ["melt and quench of 2 cells with the learned potential PET-MAD, 64 runs (165 atoms): 2,324 to 6,083 s each on 4 vCPUs (AMD EPYC, Intel Xeon).", "r²SCAN relaxation, 128 runs (165 atoms): 109 to 715 s each on 16 vCPUs (AMD EPYC, Intel Xeon).", "HSE06 single point, 4 runs (165 atoms): 461 to 932 s each on 16 vCPUs (AMD EPYC, Intel Xeon)."]}